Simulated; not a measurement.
{"formula": "NiSc2TiO6", "space_group": "R3", "property": "magnetic ground state among collinear orders", "method": {"name": "r²SCAN+U (U = 2.4 eV on Ni and 1.4 eV on Ti)", "program": "dft", "known_error": "On oxides and halides with a U in our tests, it told rightly whether a magnet has a net moment or is an antiferromagnet in 158 of 184, missed measured ordered moments by 0.3 μB on average, and gave an order to 10 of 11 that really have none. Its competing phases and elements may have used one too. Put on one zero, their energies agreed within 0.13 meV per atom in nine of ten, but about one magnetic run in fifty ended in another state."}, "notes": ["The moments are spins alone, and a site's is that within a sphere whose radius is about 0.4 of its atom's shortest bond.", "A label such as O2 counts that element's sites, in the structure's order.", "In our tests on oxides of divalent Mn or Ni, the gap in r²SCAN with a U was mostly too narrow, by up to 1.8 eV."], "caution": "Some of these results are doubtful; see the notes after them.", "structure": {"cell": {"a": 5.196, "c": 13.939}, "sites": [["Ni", "3a", 0, 0, 0], ["Sc", "3a", 0, 0, 0.2104], ["Sc", "3a", 0, 0, 0.7069], ["Ti", "3a", 0, 0, 0.4992], ["O", "9b", 0.0084, 0.371, 0.7697], ["O", "9b", 0.0099, 0.7124, 0.599]], "relaxed_in": "r²SCAN+U (U = 2.4 eV on Ni and 1.4 eV on Ti)", "starting_structure": "a calculated one from the Alexandria database"}, "values": {"magnetic_order": "antiferromagnetic", "kind_of_order_is_decided_in_this_method": true, "net_moment_μB_per_formula_unit": 0.0, "site_moments_μB": {"Ni": [1.69, -1.69], "O2": [0.04, -0.04]}, "list_of_orders": [{"order": "the ground state's order (spins opposed in none of the Ni–Ni pairs at 5.20 Å and all at 5.53 Å)", "energy_meV_per_magnetic_atom": -0.6}, {"order": "spins opposed in 2/3 of the Ni–Ni pairs at 5.20 Å and 1/3 at 5.53 Å", "energy_meV_per_magnetic_atom": -0.1}, {"order": "parallel spins", "energy_meV_per_magnetic_atom": 0}, {"order": "spins opposed in 2/3 of the Ni–Ni pairs at 5.20 Å and 2/3 at 5.53 Å", "energy_meV_per_magnetic_atom": 0.2}]}, "ground_state": {"method": "r²SCAN+U", "program": "dft", "energy_above_hull_meV_per_atom": 24}, "notes_on_the_results": {"notes": ["By their coarse meshes of k-points, the list's energies can be several meV off.", "The lowest orders that were compared lie within 1 meV per magnetic atom of each other, so in this method the crystal would order only below about 10 K, if at all, unless other pairs of spins couple more strongly.", "Spins are parallel out to 5.20 Å, and opposed in all of the Ni–Ni pairs at 5.53 Å and in all at 7.59 Å. The spins form alternating (001) layers, 4.6 Å apart.", "This is the lowest state found from five collinear starts. The list's distances and energies, per Ni, are from rougher runs with fewer k-points, on the structure relaxed from parallel spins. With the full k-points, and relaxed only where that promised a gain, this state lies 0.6 meV per Ni below parallel spins. Relaxing this order promised next to no gain, so its structure is the one to which the parallel start relaxed. The list leaves out the state without moments, which lies at +2484."]}}